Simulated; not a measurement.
{"formula": "SrTiO3", "space_group": "Pm-3m", "property": "relaxed structure and ground state", "method": {"name": "revPBE+D3", "program": "dft", "in_general": "The crystal is relaxed with density functional theory in a plane-wave PAW code, using revPBE+D3, with spin. That is revPBE, a GGA functional, with the D3(BJ) correction for dispersion forces. DFT starts from a learned potential's guess (PET-MAD or PET-OMat) where that lies near the starting structure, and from the starting structure too where the guess goes far. A few collinear magnetic orders are tried wherever a moment survives, and the relaxation keeps the starting symmetry unless such an order lowers it. All this is at 0 K, for perfectly ordered crystals, without zero-point energy, spin–orbit coupling or a Hubbard U."}, "values": {"volume_Å3_per_atom": 11.96, "density_g_per_cm3": 5.09, "formation_energy_eV_per_atom": -3.14, "band_gap_eV": 1.91, "least_direct_gap_eV": 2.25, "magnetic_order": "none"}, "structure": {"cell": {"a": 3.911}, "sites": [["Sr", "1a", 0, 0, 0], ["Ti", "1b", 0.5, 0.5, 0.5], ["O", "3c", 0, 0.5, 0.5]], "relaxed_in": "revPBE+D3", "starting_structure": "a measured one from the Crystallography Open Database", "before_relaxation": {"space_group": "Pm-3m", "cell": {"a": 3.905}, "sites": [["Sr", "1a", 0, 0, 0], ["Ti", "1b", 0.5, 0.5, 0.5], ["O", "3c", 0, 0.5, 0.5]]}}, "measured": ["Measured at an unlisted temperature: a = 3.905 Å (Longo et al., Physical Chemistry Chemical Physics, 2010; COD 7212245). The relaxed volume is 0.5% larger."], "notes_on_the_results": {"notes": ["Relaxed SrTiO₃: space group Pm-3m, 5 atoms in the primitive cell, 11.96 Å³ per atom, 5.09 g/cm³", "Neighbours: Sr has 12 O at 2.77 Å [SrO₁₂ cuboctahedron]. Ti has 6 O at 1.96 Å [TiO₆ octahedron]. O has 2 Ti at 1.96 Å (180° apart) and 4 Sr at 2.77 Å. The shortest Sr–Ti distance is 3.39 Å, Sr–Sr 3.91 Å and Ti–Ti 3.91 Å.", "Formation energy: −3.140 eV per atom, from fcc Sr (space group Fm-3m), ω-Ti (space group P6/mmm; revPBE+D3 puts this form 19 meV per atom lower than hcp Ti) and O₂ molecules.", "Magnetism: no moments survive from a start with parallel spins.", "Band gap (revPBE+D3): 1.91 eV, indirect, from R to Γ. The least direct gap is 2.25 eV, at Γ."]}, "run_times": {"this_calculation": ["revPBE+D3 single point, 2 runs (5 atoms): 2 s (686 k-points) and 3 s (128 k-points, spin-polarised) on 4 vCPUs (Intel Xeon).", "revPBE+D3 relaxation (5 atoms, 128 k-points, 4 steps): 3 s on 4 vCPUs (Intel Xeon).", "revPBE+D3 single point with band energies, 2 runs (5 atoms, 128 k-points): 1 s (bands at 4 k-points) and 2 s (bands at 44 k-points) on 4 vCPUs (Intel Xeon).", "s-dftd3, D3 dispersion energies at several volumes (5 atoms): 1 s on 4 vCPUs (AMD EPYC).", "Together these used 48 vCPU-seconds."]}}